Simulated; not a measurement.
{"formula": "DyErCl6", "space_group": "C2", "property": "relaxed structure and formation energy", "method": {"name": "r²SCAN+rVV10", "program": "our DFT code", "known_error": "On layered crystals in our tests, it missed measured formation enthalpies by 0.08 eV per atom and volumes by 1.9% on average. Its competing phases and elements may have used any of our builds. Put on one zero, their energies agreed within 0.13 meV per atom in nine of ten, but about one magnetic run in fifty ended in another state."}, "notes": ["The hull is built from a list of measured and predicted phases of these elements, in the same method. Most of those were relaxed by a learned potential and then loosely by DFT, which in a few left the potential's cell as it was.", "A label such as Cl1 counts that element's sites, in the structure's order.", "Through its 6 Cl, Dy shares edges with 3 Er. Through its 6 Cl, Er shares edges with 3 Dy.", "The formation energy is relative to hcp Dy (taken without spin, though weak 5d moments would lower that metal by about 20 meV per atom in r²SCAN with 4f frozen), hcp Er (taken without spin, though weak 5d moments would lower that metal by about 20 meV per atom in r²SCAN with 4f frozen) and Cl₂ molecules.", "Our list of phases has no other structure of this formula, so none was compared.", "Dy and Er are calculated as trivalent, with their 4f electrons held in the core, so those moments and levels are left out. Their PAW files are pslibrary's, regenerated with an added f projector that was set by agreement with VASP.", "Holding 4f in the core leaves false steps in formation energy from one lanthanide to the next. The energy above the hull mostly cancels these steps. A frozen 4f shell overstates the lanthanides' contraction. In our r²SCAN tests against measured cells, insulators' volumes were typically 2% too large with Pr or Nd and 1 to 2% too small with Dy to Tm, against 0.5% too large with Y, La or Lu.", "The gap in r²SCAN+rVV10 is usually too narrow, but the 4f levels that are left out, above all Pr's and Tb's, can really lie inside a wide gap, and make the real one narrower still."], "structure": {"cell": {"a": 6.791, "b": 11.718, "c": 6.323, "beta": 110.82}, "sites": [["Dy", "2a", 0, 0, 0], ["Er", "2a", 0, 0.3327, 0], ["Cl", "4c", 0.2202, 0.1679, 0.252], ["Cl", "4c", 0.2389, 0.3435, 0.7558], ["Cl", "4c", 0.2431, 0.9876, 0.7551]], "relaxed_in": "r²SCAN+rVV10", "before_relaxation": {"source": "a calculated one from the Open Quantum Materials Database", "space_group": "C2", "cell": {"a": 6.819, "b": 11.845, "c": 6.511, "beta": 110.66}, "sites": [["Dy", "2a", 0, 0, 0], ["Er", "2a", 0, 0.3308, 0], ["Cl", "4c", 0.2192, 0.1667, 0.2452], ["Cl", "4c", 0.2374, 0.3455, 0.7597], ["Cl", "4c", 0.2411, 0.9837, 0.7591]]}}, "values": {"formation_energy_eV_per_atom": -2.683, "energy_above_hull_meV_per_atom": 25, "band_gap_eV": 5.13, "gap_is_direct": false, "least_direct_gap_eV": 5.23, "density_g_per_cm3": 3.83, "volume_Å3_per_atom": 29.39, "magnetic_order_without_4f_moments": "none", "dimensions_of_bonding": 2, "is_polar": true, "nearest_neighbours_Å": {"Er–Cl": 2.61, "Dy–Cl": 2.64}, "neighbours": {"Dy": "6 Cl at 2.64 Å [DyCl₆ octahedron, angles 83 to 93°]", "Er": "6 Cl at 2.61 Å [ErCl₆ octahedron, angles 84 to 93°]", "Cl1": "1 Er at 2.61 Å and 1 Dy at 2.64 Å", "Cl2": "1 Er at 2.61 Å and 1 Dy at 2.64 Å", "Cl3": "1 Er at 2.61 Å and 1 Dy at 2.64 Å"}, "shortest_distances_of_other_pairs_Å": {"Dy–Er": 3.9}, "lowest_mixture_of_other_formulas": [{"formula": "DyCl3", "space_group": "Cmcm", "share_of_atoms": 0.5, "formation_energy_eV_per_atom": -2.717, "structure_is_from": "the Materials Project"}, {"formula": "ErCl3", "space_group": "Cmcm", "share_of_atoms": 0.5, "formation_energy_eV_per_atom": -2.697, "structure_is_by_analogy": true}], "energy_above_that_mixture_meV_per_atom": 25}, "notes_on_the_results": {"notes": ["DFT reaches this structure both by itself and after a learned potential has taken the relaxation's first steps. No distortion of lower symmetry was looked for, except any that an order of spins or orbitals brings, so the crystal may be unstable against one.", "The strongest bonds, judged by their lengths, form layers, and the shortest contact between those is Cl–Cl at 3.68 Å.", "The ErCl₃ in the mixture lies 12 meV per atom below a measured form, which is in space group C2/m (COD 6000034).", "No moments survive from a start with parallel spins.", "The band gap is indirect, from Γ to the zone-boundary point k = (0, 1, 0). The least direct gap lies at the zone-boundary point k = (0, 1, 0). Here k is in the reciprocal axes of the conventional cell."]}, "run_times": {"relaxation_and_ground_state": ["The learned potential PET-OMat, first guess at the structure, which DFT may not use (8 atoms): 11 s on 4 vCPUs (AMD EPYC).", "Our DFT code, r²SCAN+rVV10 single point, 2 runs (8 atoms, spin-polarised): 23 s (36 k-points) and 33 s (32 k-points) on 4 vCPUs (Intel Xeon).", "Our DFT code, r²SCAN+rVV10 relaxation, 4 runs (8 atoms): from 15 s (36 k-points, 2 steps) to 39 s (32 k-points, 8 steps) on 4 vCPUs (Intel Xeon), summing to 94 s.", "Our DFT code, r²SCAN+rVV10 relaxation (8 atoms, 180 k-points, 2 steps): 12 s on 16 vCPUs (Intel Xeon).", "Our DFT code, r²SCAN+rVV10 single point with band energies (8 atoms, 36 k-points, bands at 97 k-points): 11 s on 16 vCPUs (Intel Xeon).", "Our DFT code, r²SCAN+rVV10 single point with band energies (8 atoms, 36 k-points, bands at 11 k-points): 16 s on 4 vCPUs (Intel Xeon).", "Together these used 18 vCPU-minutes."]}}